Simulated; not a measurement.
{"formula": "BaCoP2O7", "space_group": "P-1", "property": "vacancy", "of": {"defect": "P vacancy", "site": ["P", "2i", 0.2912, 0.6884, 0.9008], "charge": 0}, "method": {"name": "r²SCAN+U (U = 2.3 eV on Co) supercell, relaxed in a fixed cell", "program": "dft", "known_error": ""}, "notes": ["It is in an antiferromagnetic supercell of 88 atoms that repeats every 10.4 Å.", "No start put an electron or a hole on a chosen atom, so a lower state in which one is trapped may have been missed.", "In the compound the chemical potential of P is at most its element's, and wherever it is lower, the vacancy costs less by as much.", "Only the neutral defect was calculated, though in a crystal with a gap a charged one may cost less.", "An element's sites are numbered in the order in which the structure lists them.", "The remaining notes are on the crystal's structure and ground state.", "In our tests on oxides, the gap in r²SCAN with a U missed measured ones by 0.5 eV on average, and was about as often too wide as too narrow.", "r²SCAN+U can choose the wrong magnetic order, or give one to a crystal that really has none."], "values": {"formation_energy_with_its_atom_put_in_its_element_eV": 11.3, "the_same_with_no_atom_moved_eV": 16.07, "element_as": "black P (space group Cmce; measured enthalpies usually start from red P or else from white P, which lies higher)", "change_of_net_moment_muB": 1.0}, "structure": {"cell": {"a": 5.337, "b": 7.33, "c": 7.596, "alpha": 102.75, "beta": 91.89, "gamma": 94.03}, "sites": [["Ba", "2i", 0.2037, 0.2761, 0.4316], ["Co", "2i", 0.1975, 0.1157, 0.8958], ["P", "2i", 0.2912, 0.6884, 0.9008], ["P", "2i", 0.2995, 0.7682, 0.2869], ["O", "2i", 0.0722, 0.8867, 0.2999], ["O", "2i", 0.1048, 0.8438, 0.9105], ["O", "2i", 0.2123, 0.52, 0.7554], ["O", "2i", 0.2726, 0.6262, 0.0912], ["O", "2i", 0.2957, 0.6511, 0.4272], ["O", "2i", 0.4394, 0.2278, 0.1059], ["O", "2i", 0.4533, 0.1113, 0.7032]], "relaxed_in": "r²SCAN+U (U = 2.3 eV on Co)", "starting_structure": "a measured one from the Crystallography Open Database"}, "ground_state": {"method": "r²SCAN+U", "program": "dft", "energy_above_hull_meV_per_atom": 0, "magnetic_order": "antiferromagnetic"}, "notes_on_the_results": {"notes": ["Of the sites that DFT relaxed, the cheapest is P1.", "Relaxing moves the nearest atoms: 4 O by between 1.05 Å inwards and 0.44 Å outwards. That counts only the distance from the site, and the whole move is up to 1.62 Å. The distances that shorten by 0.4 Å or more, to under 3.6 Å, are 2 O–O from 2.54 to 1.37 Å, 1 Ba–O from 4.03 to 3.43 Å, 1 Co–O from 4.27 to 2.95 Å, 1 Co–O from 4.38 to 3.00 Å, 1 Co–O from 4.13 to 3.45 Å, 1 O–P from 4.04 to 3.13 Å and 4 more, which may include new bonds.", "The crystal's gap in r²SCAN+U is 3.85 eV, and the vacancy leaves 1.0 electrons in it, about 0.3 eV above the valence band, and 1.0 empty states in it, about 1.5 eV above the valence band. Further empty levels lie down to about 0.2 eV under the conduction band, and further filled levels lie up to about 0.3 eV above the valence band.", "A learned potential (PET-OMat) gave DFT its first guess. It also pushed the atoms around this vacancy to look for other minima, and the lowest that it reached in that way led DFT to the same energy as another starting structure. Ten further starting structures for DFT, on one of the sites, had a new bond or two between the vacancy's anions, or one anion moved into the empty site. Those gave no clearly lower form. Also relaxed: P1 from a starting structure with an anion in the empty site, 0.10 eV higher (its largest move is O's 1.57 Å, its shortest new contact is O–O at 1.34 Å and its highest filled level lies about 0.4 eV above the valence band); P1 from a starting structure with an anion in the empty site, 0.47 eV higher (its largest move is O's 1.55 Å, its shortest new contact is O–O at 1.27 Å and its highest filled level lies about 0.5 eV above the valence band); P1 from the undistorted crystal, 0.54 eV higher (its largest move is O's 1.17 Å and its shortest new contact is O–O at 1.25 Å); P1 from a starting structure with an anion in the empty site, 0.71 eV higher; P1 from a starting structure with bonded anions, 0.75 eV higher; P1 from a starting structure with bonded anions, 0.85 eV higher; P1 from a starting structure with bonded anions, 1.23 eV higher; P1 from a starting structure with bonded anions, 1.63 eV higher; P1 from a starting structure with bonded anions, 2.22 eV higher; P1 from a starting structure with bonded anions, 2.97 eV higher; P1 from a starting structure with an anion in the empty site, 3.17 eV higher. A further site was relaxed only with that potential, which puts P2 higher, though it can misrank them."]}, "run_times": {"this_property": ["The learned potential PET-OMat, relaxations of a supercell with a vacancy (87 atoms, 2 defect positions): 3.4 min on 16 vCPUs (AMD EPYC).", "r²SCAN+U relaxation in a fixed cell, 14 runs (6 k-points, spin-polarised): from 1.7 min (88 atoms, 6 steps) to 8.6 min (87 atoms, 19 steps) on 16 vCPUs (AMD EPYC), summing to 77 min.", "r²SCAN+U single point, 6 runs (spin-polarised): from 17 s (44 atoms, 12 k-points) to 2.8 min (87 atoms, 6 k-points) on 16 vCPUs, summing to 8.7 min.", "Together these used 24 vCPU-hours.", "Its runs, timed or not, include those on the perfect crystal, but not any shared ones behind its element's energy."]}}